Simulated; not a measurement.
{"formula": "BaIn2As2", "space_group": "P2/m", "property": "refractive index and optical absorption", "method": {"name": "r²SCAN+rVV10 by independent particles, moved to HSE06's gap, without excitons, local fields, phonons or spin–orbit coupling", "program": "dft", "known_error": "In our tests on 54 crystals with direct gaps over 1.2 eV, it missed the refractive index measured below the gap by 3% on average, while Abbe numbers were about a quarter too high, and absorption near the edge was often only half the measured."}, "notes": ["Coordinates of k are in the reciprocal axes of the conventional cell."], "caution": "Some of these results are doubtful; see the notes after them.", "values": {"refractive_index_at_long_wavelengths": 3.44, "electronic_permittivity": 11.9, "refractive_index_at_589_nm": 4.28, "refractive_index_at_589_nm_by_polarisation": {"at 29° from a": 4.15, "along b": 4.25, "at 23° from c": 4.43}, "birefringence_at_long_wavelengths": 0.139, "birefringence_at_589_nm": 0.282, "abbe_number": null, "onset_of_direct_absorption_at_1_per_μm_eV": 1.04, "onset_above_band_gap_eV": 0.35, "onset_of_direct_absorption_at_10_per_μm_eV": 1.99, "direct_absorption_at_589_nm_per_μm": 14, "efficiency_of_an_ideal_solar_cell_0.5_μm_thick_by_direct_absorption_percent": 18.6}, "structure": {"cell": {"a": 10.304, "b": 4.31, "c": 13.369, "beta": 95.61}, "sites": [["Ba", "1a", 0, 0, 0], ["Ba", "1g", 0.5, 0, 0.5], ["Ba", "2n", 0.1855, 0.5, 0.2859], ["In", "2m", 0.1157, 0, 0.569], ["In", "2m", 0.3936, 0, 0.0582], ["In", "2n", 0.2023, 0.5, 0.833], ["In", "2n", 0.4125, 0.5, 0.7231], ["As", "2m", 0.0558, 0, 0.7639], ["As", "2m", 0.4274, 0, 0.2611], ["As", "2n", 0.2333, 0.5, 0.0347], ["As", "2n", 0.2702, 0.5, 0.5376]], "relaxed_in": "r²SCAN+rVV10", "starting_structure": "a calculated one from the Open Quantum Materials Database"}, "ground_state": {"method": "r²SCAN+rVV10", "program": "dft", "energy_above_hull_meV_per_atom": 0, "magnetic_order": "none"}, "notes_on_the_results": {"notes": ["Every transition is moved up by 0.22 eV, which makes the least direct gap 0.69 eV, as in HSE06. That is also its band gap.", "The transition across r²SCAN+rVV10's least direct gap, at the zone-boundary point k = (0.5, 0, −0.5), is allowed: its Kane energy 2|p|²/m is 1.29 eV, as a mean over polarisations.", "Direct absorption that is under 1 per μm, but can still matter in a thick piece, begins at the least direct gap of 0.69 eV.", "Some polarisation reaches 1 per μm at 0.74 eV, and at 1.46 eV all of them do, a spread of 0.72 eV. The first polarisation lies at 11° from a and the last perpendicular to the ab plane, 80° apart.", "Up to 8 eV, the mean ε₂, smoothed, has a peak of 18 at 3.7 eV.", "Light of 589 nm lies above the direct gap, so the index there is the real part of a complex one, which we haven't tested and which can change fast with the wavelength. The mean index rises by 0.1751 from 656 to 486 nm, for an Abbe number of 18.8, which doesn't count, since the crystal absorbs at or near those wavelengths.", "Sunlight (AM1.5G) offers 60.8 mA/cm² above the band gap of 0.69 eV, of which a film 500 nm thick on a mirror, with no reflection at its front, absorbs 49.0. With only the radiative loss of a perfect absorber with that gap, a film's efficiency would be 18.6%.", "The onsets share the error of HSE06's gap. In our tests on 27 semiconductors to which it gave under 1 eV, HSE06 missed the measured gap by 0.2 eV on average.", "The remaining notes are on the crystal's structure and ground state.", "In r²SCAN+rVV10, a gap as narrow as this crystal's is often half the real one, or less."]}, "run_times": {"this_property": ["HSE06 single point with band energies (20 atoms, 30 k-points, bands at 3 k-points): 54 s on 32 vCPUs (AMD EPYC).", "r²SCAN+rVV10 single point with independent-particle optics, 2 runs (20 atoms, 60 k-points): 36 s (1 k-point for the optics, 46 empty bands) and 22 min (124 empty bands) on 16 vCPUs (AMD EPYC).", "Together these used 6.5 vCPU-hours."]}}